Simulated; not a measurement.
{"formula": "MgMn5Ti(PO4)6", "space_group": "P1", "property": "band gap and magnetic moments under pressure", "method": {"name": "r²SCAN+U (U = 1.7 eV on Mn and 1.4 eV on Ti), from cells of slightly less and more volume with the shape and atoms relaxed, at 0 K", "program": "dft", "known_error": "In our tests of r²SCAN on nine mostly stiff crystals without moments, the gap's dE/d ln V was on average 1.0 eV from the measured one and its dE/dP 7 meV per GPa, though a soft crystal's error per GPa can be many times that, and those tests say nothing of a magnet's slopes."}, "notes": ["The remaining notes are on the crystal's structure and ground state.", "In our tests on oxides of divalent Mn or Ni, the gap in r²SCAN with a U was mostly too narrow, by up to 1.8 eV.", "r²SCAN+U can choose the wrong magnetic order, or give one to a crystal that really has none."], "caution": "Some of these results are doubtful; see the notes after them.", "structure": {"cell": {"a": 8.461, "b": 8.688, "c": 8.696, "alpha": 60.55, "beta": 59.08, "gamma": 62.25}, "sites": [["Mg", "1a", 0.0022, 0.002, -0.0014], ["Mn", "1a", 0.2102, 0.9625, 0.2299], ["Mn", "1a", 0.262, 0.5867, 0.8907], ["Mn", "1a", 0.3214, 0.2861, 0.4979], ["Mn", "1a", 0.7524, 0.138, 0.3749], ["Mn", "1a", 0.8007, 0.7804, 0.0148], ["Ti", "1a", 0.6885, 0.4967, 0.7118], ["P", "1a", 0.0043, 0.3936, 0.8866], ["P", "1a", -0.0075, 0.1019, 0.6124], ["P", "1a", 0.4872, 0.8823, 0.822], ["P", "1a", 0.4916, 0.5834, 0.4236], ["P", "1a", 0.5236, 0.1782, 0.1189], ["P", "1a", 1.0024, 0.6789, 0.3076], ["O", "1a", 0.0265, 0.5273, 0.9358], ["O", "1a", -0.0128, 0.919, 0.7864], ["O", "1a", 0.1817, 0.53, 0.3277], ["O", "1a", 0.1893, 0.3302, 0.7326], ["O", "1a", 0.1817, 0.1285, 0.5609], ["O", "1a", 0.2799, 0.9434, 0.9565], ["O", "1a", 0.3032, 0.7202, 0.4143], ["O", "1a", 0.3598, 0.1218, 0.1617], ["O", "1a", 0.4916, 0.7155, 0.7938], ["O", "1a", 0.492, 0.5454, 0.6192], ["O", "1a", 0.5097, 0.3722, 0.961], ["O", "1a", 0.5195, 0.3938, 0.4229], ["O", "1a", 0.539, 0.0322, 0.6307], ["O", "1a", 0.5165, 0.2004, 0.2887], ["O", "1a", 0.6268, 0.8231, 0.9163], ["O", "1a", 0.6687, 0.6441, 0.2611], ["O", "1a", 0.7209, 0.0407, 0.0596], ["O", "1a", 0.8198, 0.629, 0.4656], ["O", "1a", 0.8381, 0.4929, 0.8138], ["O", "1a", 0.8265, 0.2626, 0.6781], ["O", "1a", 0.9767, 0.8748, 0.29], ["O", "1a", 0.9743, 0.0907, 0.4532], ["O", "1a", 0.9526, 0.2241, 0.062], ["O", "1a", 1.0101, 0.7168, 0.1053]], "relaxed_in": "r²SCAN+U (U = 1.7 eV on Mn and 1.4 eV on Ti)", "starting_structure": "a calculated one from the Materials Project"}, "values": {"gap_slope_with_pressure_meV_per_GPa": null, "gap_slope_with_log_volume_eV": null, "least_direct_gap_slope_with_log_volume_eV": null, "log_moment_slope_with_log_volume": 0.09, "hydrostatic_bulk_modulus_GPa": 96.6}, "ground_state": {"method": "r²SCAN+U", "program": "dft", "energy_above_hull_meV_per_atom": 43, "band_gap_eV": 0.31, "magnetic_order": "ferrimagnetic", "kind_of_order_is_decided_in_this_method": false}, "notes_on_the_results": {"notes": ["With 1% less and more volume (steps of 0.01 in ln V), and the shape and atoms relaxed, in the same magnetic order, the pressure changes by +0.96 and −0.97 GPa, which is a bulk modulus of 96.6 GPa. Each 1% of volume changes a by 0.20%, b by 0.32% and c by 0.23%, and the angles too.", "The r²SCAN+U gap changes by +22 meV when squeezed and by −11 meV when stretched. Those make no single slope. The squeezed side alone gives a dE/d ln V of −2.16 eV and the stretched side −1.06, and neither counts as a result.", "The least direct gap changes by +22 meV when squeezed and by −10 meV when stretched. Those make no single slope. The squeezed side alone gives a dE/d ln V of −2.19 eV and the stretched side −1.03, and neither counts as a result.", "The integral of the spin density's size, which is 0.63 μB per atom, changes by −0.09% when squeezed and by +0.10% when stretched, so d ln m/d ln V is 0.09. The net moment doesn't change.", "The remaining notes are on the crystal's structure and ground state.", "The crystal's relaxation moved far from the starting structure.", "The magnetic order is undecided, since the lowest states are too close to rank with confidence."]}, "run_times": {"this_property": ["r²SCAN+U relaxation in a fixed cell, 11 runs (37 atoms, 5×5×5 k-mesh, spin-polarised): from 5.7 min (8 steps) to 19 min (10 steps) on 16 vCPUs, summing to 2.4 h.", "r²SCAN+U single point with band energies, 3 runs (37 atoms, 5×5×5 k-mesh, bands at 51 k-points, spin-polarised): 1.8 to 6.2 min each on 16 vCPUs, summing to 12 min.", "Together these used 41 vCPU-hours."]}}